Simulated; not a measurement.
{"material": "amorphous Si₀.₈Zr₀.₂O₂ on Ga₂AsSb", "family": "amorphous insulators on silicon, germanium and other cubic channels", "design": {"channel": "Ga2AsSb", "host": "Si", "guest": "Zr", "share": 0.2, "nitrogen": 0}, "what": "one periodic stack of amorphous Si₀.₈Zr₀.₂O₂ and Ga₂AsSb(001), with two interfaces", "formula": "Ga48Zr10As20O112Sb20Si40", "method": "A stack is periodic, with two abrupt interfaces on Ga₂AsSb(001), and has no native oxide, interlayer, hydrogen or fixed charge. Both of the channel's faces end in Ga. The insulator has just enough extra anions to take the electrons of the faces' cut bonds. The channel is an unstrained, ordered cell of eight atoms, and not a random alloy. The insulator was melted and quenched between the faces by the learned potential PET-MAD, with every mass set to 25 u, under restraints that keep the channel whole, its back bonds free of anions, the anions apart and the film unpolarised. Then r²SCAN relaxed it for up to about eight steps at one k-point, with the channel's inner planes held, and lined up the two sides by the potentials at their atoms. The insulator's edges are medians over 6 cells of the glass alone, which PET-MAD quenched and r²SCAN relaxed. They are from PBE0 with 1/ε∞ of exact exchange, in one snapshot of PET-MAD's zero-point and 300 K vibrations. The channel's edges are HSE06's at r²SCAN's lattice, with the valence edge raised as spin–orbit coupling raises r²SCAN's. The code is our DFT code, but for the channel's lattice and spin–orbit shift and the glass's ε∞, which are VASP's.", "check_against_measurements": {"summary": "This method failed its check, against internal photoemission from one group on 12 channels and photoemission from seven groups on silicon. Between channels, a change in the insulator's conduction edge over the channel's valence edge was 0.68 eV off (root mean square), where 0.5 was allowed and predicting no change gives 0.70. A change of insulator was 0.69 eV off for electrons, against 0.64, and 0.87 for holes, against 0.92. Without silica, both were about twice as far off as predicting no change. Against internal photoemission, the conduction edges of insulators other than silica lay 0.5 eV too low on silicon, on average, and 0.5 eV too high on germanium. Barriers for holes were 0.7 eV too high on average, and Al₂O₃'s and HfO₂'s on silicon 0.9 to 2.3 eV too high. Nine of the alloy channels weren't compared, SiGe among them. The channel's gap, which the barrier for electrons subtracts, is unchecked, as are the density, the permittivity and the bonds.", "properties": {}}, "caveats": ["The potential feels no long-range field, and it sets where the ions near the interface end up, and so the interface's dipole. Melting eight pairs again in r²SCAN moved their mean barriers by up to 0.7 eV, and the standard errors leave that out.", "A stack has a gap if r²SCAN gives it over 0.3 eV at its one k-point. The others are averaged in, and the mean is unsound if they are the majority.", "By our own rule, a cell is partly crystallised if its cations' strongest Bragg peak is over half a perfect crystal's. Glassy ones have 0.15 to 0.4 of it, and some lie between.", "The hybrid's gaps of these glasses can miss those of real films by about 2 eV either way. Silica's is 9.9 eV against a measured 8.9 (Afanas'ev and Stesmans, 2000)."], "this_stack": {"electron_barrier_ev": 4.311, "hole_barrier_ev": 4.266, "r2scan_gap_at_one_k_point_ev": 0.979}, "mean_of_all_stacks": {"electron_barrier_ev": 3.943, "hole_barrier_ev": 4.633, "percent_with_a_gap": 100.0}, "partly_crystallised": false, "strongest_bragg_peak_of_the_cations": 0.163, "mean_atom_of_the_channel_faces": {"bonds_to_insulator_anions": 1.875, "bonds_to_insulator_cations": 0.062, "bonds_along_the_face": 0.0, "share_with_under_four_bonds": 0.188}, "largest_force_left_ev_angstrom": 0.089, "quench_ps": 13.8, "structure_from_learned_potential": {"lattice_angstrom": [[11.814, 0.0, 0.0], [0.0, 11.814, 0.0], [0.0, 0.0, 34.712]], "sites_fractional": [["Ga", 0.9982, 0.9595, 0.4273], ["Ga", 0.2239, 0.2601, 0.4171], ["Ga", 0.9753, 0.4852, 0.4201], ["Ga", 0.2758, 0.7781, 0.4284], ["Ga", 0.485, 0.9796, 0.4132], ["Ga", 0.7581, 0.2649, 0.4266], ["Ga", 0.5504, 0.4861, 0.4329], ["Ga", 0.7491, 0.8577, 0.4327], ["As", 0.1124, 0.3809, 0.3771], ["Sb", 0.3689, 0.1358, 0.3799], ["As", 0.1332, 0.866, 0.3829], ["Sb", 0.3848, 0.6113, 0.3922], ["As", 0.6344, 0.3709, 0.3816], ["Sb", 0.8787, 0.1151, 0.387], ["As", 0.6236, 0.8735, 0.3764], ["Sb", 0.8603, 0.6475, 0.3876], ["Ga", 0.0023, 0.2394, 0.3396], ["Ga", 0.2361, 0.9995, 0.3399], ["Ga", 0.0088, 0.741, 0.3418], ["Ga", 0.2459, 0.5069, 0.3414], ["Ga", 0.5143, 0.2532, 0.3396], ["Ga", 0.7442, 0.0064, 0.3394], ["Ga", 0.5013, 0.7347, 0.3412], ["Ga", 0.7484, 0.509, 0.3419], ["As", 0.125, 0.125, 0.2978], ["Sb", 0.375, 0.375, 0.2978], ["As", 0.125, 0.625, 0.2978], ["Sb", 0.375, 0.875, 0.2978], ["As", 0.625, 0.125, 0.2978], ["Sb", 0.875, 0.375, 0.2978], ["As", 0.625, 0.625, 0.2978], ["Sb", 0.875, 0.875, 0.2978], ["Ga", 0.0087, 0.0, 0.2552], ["Ga", 0.2413, 0.25, 0.2552], ["Ga", 0.0087, 0.5, 0.2552], ["Ga", 0.2413, 0.75, 0.2552], ["Ga", 0.5087, 0.0, 0.2552], ["Ga", 0.7413, 0.25, 0.2552], ["Ga", 0.5087, 0.5, 0.2552], ["Ga", 0.7413, 0.75, 0.2552], ["As", 0.125, 0.375, 0.2127], ["Sb", 0.375, 0.125, 0.2127], ["As", 0.125, 0.875, 0.2127], ["Sb", 0.375, 0.625, 0.2127], ["As", 0.625, 0.375, 0.2127], ["Sb", 0.875, 0.125, 0.2127], ["As", 0.625, 0.875, 0.2127], ["Sb", 0.875, 0.625, 0.2127], ["Ga", 0.0087, 0.25, 0.1702], ["Ga", 0.2413, 0.0, 0.1702], ["Ga", 0.0087, 0.75, 0.1702], ["Ga", 0.2413, 0.5, 0.1702], ["Ga", 0.5087, 0.25, 0.1702], ["Ga", 0.7413, 0.0, 0.1702], ["Ga", 0.5087, 0.75, 0.1702], ["Ga", 0.7413, 0.5, 0.1702], ["As", 0.125, 0.125, 0.1276], ["Sb", 0.375, 0.375, 0.1276], ["As", 0.125, 0.625, 0.1276], ["Sb", 0.375, 0.875, 0.1276], ["As", 0.625, 0.125, 0.1276], ["Sb", 0.875, 0.375, 0.1276], ["As", 0.625, 0.625, 0.1276], ["Sb", 0.875, 0.875, 0.1276], ["Ga", 0.0124, 0.0037, 0.0839], ["Ga", 0.2466, 0.2441, 0.0839], ["Ga", 0.0038, 0.5086, 0.0849], ["Ga", 0.2381, 0.7519, 0.0887], ["Ga", 0.5033, 0.0065, 0.0838], ["Ga", 0.7459, 0.2486, 0.0849], ["Ga", 0.517, 0.4916, 0.0879], ["Ga", 0.7368, 0.7582, 0.0846], ["As", 0.1331, 0.389, 0.045], ["Sb", 0.3637, 0.1119, 0.0358], ["As", 0.1413, 0.8731, 0.042], ["Sb", 0.3798, 0.6263, 0.054], ["As", 0.6371, 0.3859, 0.0434], ["Sb", 0.8777, 0.125, 0.0395], ["As", 0.6233, 0.8856, 0.0415], ["Sb", 0.8756, 0.643, 0.0422], ["Ga", 0.0062, 0.2758, 0.0075], ["Ga", 0.2924, 0.9119, 0.9919], ["Ga", 0.0228, 0.7584, 0.0001], ["Ga", 0.2376, 0.5359, 0.0068], ["Ga", 0.5382, 0.2277, 0.0143], ["Ga", 0.72, 0.0246, 0.9959], ["Ga", 0.5142, 0.7343, 0.0082], ["Ga", 0.7203, 0.5457, 0.9997], ["O", 0.2884, 0.1031, 0.6534], ["O", 0.7618, 0.5526, 0.8938], ["O", 0.2085, 0.5818, 0.6357], ["O", 0.5638, 0.3941, 0.6602], ["O", 0.8355, 0.6525, 0.4826], ["O", 0.4472, 0.6671, 0.912], ["O", 0.7594, 0.1601, 0.8067], ["O", 0.1515, 0.107, 0.5278], ["O", 0.8212, 0.6952, 0.8375], ["O", 0.6617, 0.5941, 0.438], ["O", 0.5159, 0.18, 0.6824], ["Si", 0.0477, 0.3677, 0.9214], ["Si", 0.4816, 0.2946, 0.7651], ["O", 0.1761, 0.3676, 0.7578], ["O", 0.5246, 0.0317, 0.4657], ["Si", 0.2177, 0.2311, 0.8687], ["Si", 0.8434, 0.2617, 0.8282], ["Si", 0.7236, 0.8977, 0.7654], ["Si", 0.285, 0.9524, 0.7551], ["Si", 0.2761, 0.2393, 0.6496], ["Zr", 0.6918, 0.3901, 0.6055], ["O", 0.8662, 0.4625, 0.7133], ["Si", 0.1074, 0.5926, 0.6691], ["Zr", 0.0136, 0.0504, 0.8627], ["O", 0.2208, 0.7446, 0.4746], ["Zr", 0.6503, 0.713, 0.6966], ["O", 0.425, 0.933, 0.6287], ["Si", 0.7685, 0.9205, 0.9138], ["O", 0.9812, 0.5637, 0.657], ["Si", 0.2477, 0.0299, 0.908], ["Si", 0.2201, 0.8068, 0.6845], ["O", 0.6334, 0.8294, 0.7398], ["O", 0.6251, 0.172, 0.883], ["O", 0.2858, 0.9451, 0.8733], ["O", 0.8283, 0.7965, 0.9156], ["O", 0.1209, 0.2999, 0.8909], ["O", 0.5143, 0.3741, 0.8009], ["Si", 0.3731, 0.909, 0.8395], ["O", 0.5839, 0.568, 0.7106], ["O", 0.8225, 0.4938, 0.9653], ["Zr", 0.6607, 0.8734, 0.537], ["O", 0.6138, 0.2413, 0.615], ["O", 0.2299, 0.8589, 0.7273], ["O", 0.6632, 0.5264, 0.8261], ["O", 0.3148, 0.9048, 0.7974], ["O", 0.1716, 0.8833, 0.5334], ["O", 0.6327, 0.6183, 0.5155], ["Zr", 0.8696, 0.851, 0.8263], ["O", 0.7735, 0.4913, 0.6421], ["O", 0.7359, 0.0084, 0.4441], ["O", 0.2653, 0.0142, 0.5845], ["O", 0.4035, 0.6162, 0.6104], ["O", 0.0445, 0.2637, 0.5613], ["Si", 0.3497, 0.6692, 0.9435], ["O", 0.7004, 0.0281, 0.747], ["O", 0.4007, 0.9953, 0.734], ["O", 0.6166, 0.7028, 0.8662], ["O", 0.2751, 0.3057, 0.8358], ["O", 0.6216, 0.8898, 0.5921], ["Si", 0.6612, 0.0752, 0.4753], ["O", 0.1107, 0.0386, 0.9089], ["O", 0.1122, 0.7232, 0.6836], ["O", 0.6361, 0.9254, 0.9022], ["O", 0.9045, 0.4004, 0.5228], ["O", 0.1691, 0.2765, 0.6242], ["O", 0.6093, 0.6387, 0.9847], ["O", 0.0229, 0.7402, 0.5086], ["O", 0.3707, 0.2195, 0.7686], ["O", 0.0252, 0.2855, 0.9577], ["Si", 0.656, 0.3039, 0.8847], ["O", 0.1149, 0.63, 0.9841], ["Zr", 0.3037, 0.5584, 0.5676], ["Si", 0.8064, 0.4525, 0.9215], ["O", 0.8031, 0.6652, 0.6872], ["Zr", 0.5431, 0.0443, 0.7117], ["Si", 0.1061, 0.1458, 0.4858], ["O", 0.7027, 0.9186, 0.812], ["O", 0.0473, 0.451, 0.4656], ["O", 0.824, 0.827, 0.5296], ["O", 0.3409, 0.0118, 0.5111], ["O", 0.7959, 0.9866, 0.9528], ["O", 0.9744, 0.0032, 0.7294], ["Si", 0.553, 0.5037, 0.5221], ["O", 0.1257, 0.4774, 0.9325], ["O", 0.5504, 0.3855, 0.8743], ["O", 0.9979, 0.9823, 0.8076], ["O", 0.2267, 0.6878, 0.9227], ["O", 0.6094, 0.4434, 0.5593], ["Si", 0.1629, 0.3735, 0.7114], ["O", 0.5453, 0.4332, 0.482], ["O", 0.0353, 0.1869, 0.7725], ["O", 0.9279, 0.4102, 0.9049], ["Si", 0.505, 0.4673, 0.6955], ["O", 0.9986, 0.8551, 0.8732], ["O", 0.8947, 0.3458, 0.797], ["Si", 0.3396, 0.6144, 0.6508], ["Si", 0.13, 0.3457, 0.5865], ["O", 0.8293, 0.3185, 0.5867], ["O", 0.2384, 0.4042, 0.5676], ["O", 0.8627, 0.3705, 0.4461], ["Si", 0.4817, 0.6788, 0.867], ["O", 0.3884, 0.5182, 0.6792], ["Si", 0.5542, 0.8854, 0.6325], ["Si", 0.7209, 0.6179, 0.8554], ["O", 0.1523, 0.1376, 0.8405], ["O", 0.2142, 0.8995, 0.6502], ["O", 0.4991, 0.8582, 0.517], ["O", 0.6059, 0.961, 0.6681], ["O", 0.2018, 0.6691, 0.5458], ["Si", 0.2314, 0.0029, 0.5397], ["O", 0.2089, 0.2148, 0.4651], ["O", 0.8217, 0.9802, 0.8729], ["O", 0.2966, 0.9888, 0.9486], ["Si", 0.9673, 0.7899, 0.9137], ["O", 0.6255, 0.1402, 0.9862], ["Si", 0.6979, 0.6565, 0.4768], ["Si", 0.4342, 0.9403, 0.4886], ["Si", 0.118, 0.6125, 0.9359], ["Si", 0.0376, 0.0494, 0.7645], ["O", 0.6769, 0.0297, 0.5188], ["Si", 0.5194, 0.2656, 0.6464], ["O", 0.5821, 0.1946, 0.7591], ["O", 0.2645, 0.3017, 0.6909], ["O", 0.7514, 0.3304, 0.8526], ["O", 0.1874, 0.0498, 0.7635], ["O", 0.295, 0.1584, 0.8987], ["O", 0.0082, 0.6574, 0.913], ["O", 0.4264, 0.5459, 0.5315], ["O", 0.5679, 0.7583, 0.6502], ["Zr", 0.6338, 0.0251, 0.8564], ["O", 0.3326, 0.7295, 0.6761], ["O", 0.9235, 0.1897, 0.8565], ["Zr", 0.9257, 0.3246, 0.74], ["O", 0.0255, 0.4402, 0.5911], ["O", 0.1554, 0.5077, 0.7018], ["O", 0.3807, 0.7772, 0.9748], ["O", 0.7138, 0.3489, 0.9243], ["O", 0.4801, 0.3775, 0.7287], ["Zr", 0.2105, 0.2296, 0.7876], ["Si", 0.1568, 0.7589, 0.5148], ["O", 0.414, 0.7815, 0.848], ["Si", 0.7169, 0.161, 0.7624], ["O", 0.4796, 0.9956, 0.8391], ["O", 0.3885, 0.8885, 0.4464], ["O", 0.0457, 0.3127, 0.7007], ["O", 0.8449, 0.8391, 0.7692], ["O", 0.9015, 0.8505, 0.4548], ["Si", 0.2985, 0.9867, 0.6286], ["Si", 0.8983, 0.7703, 0.4958], ["O", 0.6711, 0.7929, 0.4733], ["O", 0.3931, 0.282, 0.6297], ["O", 0.9958, 0.229, 0.4849], ["O", 0.4533, 0.5622, 0.8437], ["Si", 0.9416, 0.3569, 0.5653], ["O", 0.6775, 0.207, 0.4672], ["O", 0.077, 0.0296, 0.4639], ["Si", 0.8562, 0.5415, 0.6752], ["Si", 0.9564, 0.3605, 0.482], ["Si", 0.5436, 0.4611, 0.8351], ["O", 0.3383, 0.5512, 0.9668], ["O", 0.017, 0.8357, 0.9546], ["O", 0.7903, 0.2278, 0.7323]]}, "structure_after_r2scan": {"lattice_angstrom": [[11.814, 0.0, 0.0], [0.0, 11.814, 0.0], [0.0, 0.0, 34.712]], "sites_fractional": [["Ga", 0.9887, 0.9612, 0.4256], ["Ga", 0.2233, 0.2637, 0.4178], ["Ga", 0.9748, 0.4843, 0.419], ["Ga", 0.2698, 0.7828, 0.4284], ["Ga", 0.4797, 0.9843, 0.4135], ["Ga", 0.7505, 0.2702, 0.4256], ["Ga", 0.5393, 0.4936, 0.4296], ["Ga", 0.7336, 0.8687, 0.433], ["As", 0.1107, 0.3807, 0.3766], ["Sb", 0.3674, 0.1399, 0.38], ["As", 0.1276, 0.8676, 0.3825], ["Sb", 0.377, 0.6163, 0.3917], ["As", 0.6315, 0.3768, 0.3803], ["Sb", 0.8719, 0.1185, 0.3873], ["As", 0.6171, 0.8772, 0.376], ["Sb", 0.8608, 0.6479, 0.3882], ["Ga", 0.0008, 0.2374, 0.3396], ["Ga", 0.2357, 0.0002, 0.3401], ["Ga", 0.0066, 0.7389, 0.3413], ["Ga", 0.2451, 0.5069, 0.341], ["Ga", 0.5148, 0.2544, 0.3391], ["Ga", 0.7427, 0.0067, 0.3392], ["Ga", 0.4993, 0.7338, 0.3411], ["Ga", 0.7503, 0.511, 0.3415], ["As", 0.125, 0.125, 0.2978], ["Sb", 0.375, 0.375, 0.2978], ["As", 0.125, 0.625, 0.2978], ["Sb", 0.375, 0.875, 0.2978], ["As", 0.625, 0.125, 0.2978], ["Sb", 0.875, 0.375, 0.2978], ["As", 0.625, 0.625, 0.2978], ["Sb", 0.875, 0.875, 0.2978], ["Ga", 0.0087, 0.0, 0.2552], ["Ga", 0.2413, 0.25, 0.2552], ["Ga", 0.0087, 0.5, 0.2552], ["Ga", 0.2413, 0.75, 0.2552], ["Ga", 0.5087, 0.0, 0.2552], ["Ga", 0.7413, 0.25, 0.2552], ["Ga", 0.5087, 0.5, 0.2552], ["Ga", 0.7413, 0.75, 0.2552], ["As", 0.125, 0.375, 0.2127], ["Sb", 0.375, 0.125, 0.2127], ["As", 0.125, 0.875, 0.2127], ["Sb", 0.375, 0.625, 0.2127], ["As", 0.625, 0.375, 0.2127], ["Sb", 0.875, 0.125, 0.2127], ["As", 0.625, 0.875, 0.2127], ["Sb", 0.875, 0.625, 0.2127], ["Ga", 0.0087, 0.25, 0.1702], ["Ga", 0.2413, 0.0, 0.1702], ["Ga", 0.0087, 0.75, 0.1702], ["Ga", 0.2413, 0.5, 0.1702], ["Ga", 0.5087, 0.25, 0.1702], ["Ga", 0.7413, 0.0, 0.1702], ["Ga", 0.5087, 0.75, 0.1702], ["Ga", 0.7413, 0.5, 0.1702], ["As", 0.125, 0.125, 0.1276], ["Sb", 0.375, 0.375, 0.1276], ["As", 0.125, 0.625, 0.1276], ["Sb", 0.375, 0.875, 0.1276], ["As", 0.625, 0.125, 0.1276], ["Sb", 0.875, 0.375, 0.1276], ["As", 0.625, 0.625, 0.1276], ["Sb", 0.875, 0.875, 0.1276], ["Ga", 0.012, 0.0025, 0.0833], ["Ga", 0.2456, 0.2423, 0.0837], ["Ga", 0.0023, 0.509, 0.0851], ["Ga", 0.2376, 0.752, 0.088], ["Ga", 0.5038, 0.0048, 0.0833], ["Ga", 0.7453, 0.2474, 0.0846], ["Ga", 0.5148, 0.4926, 0.0876], ["Ga", 0.7367, 0.757, 0.0841], ["As", 0.1294, 0.3859, 0.045], ["Sb", 0.3605, 0.1063, 0.0348], ["As", 0.1362, 0.8682, 0.0399], ["Sb", 0.3736, 0.622, 0.0522], ["As", 0.6317, 0.3818, 0.043], ["Sb", 0.8724, 0.1193, 0.0385], ["As", 0.6197, 0.881, 0.0402], ["Sb", 0.8695, 0.636, 0.041], ["Ga", 0.0003, 0.2726, 0.0081], ["Ga", 0.2872, 0.9077, 0.9902], ["Ga", 0.0146, 0.7508, 0.999], ["Ga", 0.2295, 0.5295, 0.0056], ["Ga", 0.5346, 0.2227, 0.0134], ["Ga", 0.7157, 0.019, 0.9945], ["Ga", 0.5078, 0.7293, 0.0065], ["Ga", 0.7125, 0.5378, 0.9992], ["O", 0.2614, 0.0855, 0.6542], ["O", 0.7494, 0.5313, 0.8914], ["O", 0.1722, 0.5607, 0.6338], ["O", 0.537, 0.3752, 0.6584], ["O", 0.8164, 0.6594, 0.482], ["O", 0.4311, 0.6584, 0.9093], ["O", 0.73, 0.1398, 0.8063], ["O", 0.1375, 0.1023, 0.5267], ["O", 0.8052, 0.6725, 0.8348], ["O", 0.6428, 0.6086, 0.4358], ["O", 0.5011, 0.1544, 0.6778], ["Si", 0.0367, 0.3539, 0.9206], ["Si", 0.456, 0.2793, 0.7632], ["O", 0.1315, 0.3466, 0.7551], ["O", 0.5113, 0.0421, 0.4667], ["Si", 0.1945, 0.2135, 0.8645], ["Si", 0.8196, 0.2392, 0.8271], ["Si", 0.6922, 0.8747, 0.7654], ["Si", 0.2619, 0.9312, 0.7533], ["Si", 0.2493, 0.2211, 0.649], ["Zr", 0.6625, 0.3796, 0.602], ["O", 0.8318, 0.4418, 0.712], ["Si", 0.0742, 0.5765, 0.6677], ["Zr", 0.9929, 0.0277, 0.8607], ["O", 0.2209, 0.7423, 0.4748], ["Zr", 0.6141, 0.7063, 0.6925], ["O", 0.4071, 0.9253, 0.6285], ["Si", 0.7494, 0.9034, 0.9121], ["O", 0.9461, 0.5514, 0.657], ["Si", 0.2329, 0.0139, 0.9048], ["Si", 0.1969, 0.7859, 0.682], ["O", 0.5991, 0.8082, 0.7408], ["O", 0.6047, 0.1551, 0.8831], ["O", 0.2713, 0.9241, 0.8714], ["O", 0.8099, 0.7796, 0.9143], ["O", 0.1028, 0.2828, 0.8888], ["O", 0.4916, 0.3549, 0.7998], ["Si", 0.3569, 0.8911, 0.8368], ["O", 0.5438, 0.5608, 0.7046], ["O", 0.8091, 0.4802, 0.9639], ["Zr", 0.6539, 0.8855, 0.5373], ["O", 0.5847, 0.2298, 0.6098], ["O", 0.2125, 0.8358, 0.7249], ["O", 0.6458, 0.5047, 0.8239], ["O", 0.2928, 0.8848, 0.7956], ["O", 0.1584, 0.8766, 0.5329], ["O", 0.6102, 0.6205, 0.5129], ["Zr", 0.8471, 0.8301, 0.8242], ["O", 0.7431, 0.475, 0.6403], ["O", 0.7172, 0.0195, 0.4429], ["O", 0.2473, 0.0063, 0.5843], ["O", 0.3681, 0.5885, 0.6065], ["O", 0.015, 0.2467, 0.5606], ["Si", 0.3365, 0.6624, 0.9419], ["O", 0.671, 0.007, 0.7474], ["O", 0.3759, 0.9789, 0.7323], ["O", 0.6032, 0.6814, 0.8644], ["O", 0.2458, 0.2887, 0.8305], ["O", 0.6077, 0.8935, 0.5924], ["Si", 0.6478, 0.0872, 0.4754], ["O", 0.0957, 0.0213, 0.9055], ["O", 0.0854, 0.7073, 0.6814], ["O", 0.6162, 0.908, 0.9008], ["O", 0.8937, 0.3952, 0.5203], ["O", 0.1456, 0.2576, 0.622], ["O", 0.6033, 0.633, 0.9835], ["O", 0.0123, 0.7434, 0.5006], ["O", 0.3426, 0.207, 0.7648], ["O", 0.0261, 0.2763, 0.9585], ["Si", 0.6375, 0.2868, 0.8847], ["O", 0.1025, 0.6181, 0.9825], ["Zr", 0.2766, 0.5394, 0.5613], ["Si", 0.7917, 0.4346, 0.9209], ["O", 0.7646, 0.6473, 0.6868], ["Zr", 0.5195, 0.024, 0.7106], ["Si", 0.1006, 0.1436, 0.484], ["O", 0.6772, 0.8959, 0.812], ["O", 0.0446, 0.4497, 0.4652], ["O", 0.8164, 0.8356, 0.5284], ["O", 0.3255, 0.0094, 0.5109], ["O", 0.7796, 0.9741, 0.9498], ["O", 0.958, 0.9681, 0.726], ["Si", 0.5332, 0.5039, 0.5183], ["O", 0.1139, 0.4663, 0.9289], ["O", 0.5322, 0.3683, 0.8732], ["O", 0.9748, 0.9604, 0.8052], ["O", 0.2123, 0.6789, 0.9215], ["O", 0.5851, 0.4426, 0.5562], ["Si", 0.1275, 0.3559, 0.7085], ["O", 0.5352, 0.4348, 0.478], ["O", 0.007, 0.1604, 0.7676], ["O", 0.9129, 0.3884, 0.9053], ["Si", 0.4738, 0.4507, 0.6923], ["O", 0.9786, 0.8382, 0.8715], ["O", 0.8699, 0.3212, 0.795], ["Si", 0.3049, 0.5877, 0.6472], ["Si", 0.1038, 0.3274, 0.5849], ["O", 0.7988, 0.3116, 0.5813], ["O", 0.2096, 0.385, 0.5636], ["O", 0.8607, 0.3724, 0.4435], ["Si", 0.4676, 0.6627, 0.8646], ["O", 0.3536, 0.4891, 0.6748], ["Si", 0.5335, 0.8694, 0.6305], ["Si", 0.7057, 0.5953, 0.8533], ["O", 0.1273, 0.1194, 0.8367], ["O", 0.1954, 0.8798, 0.6479], ["O", 0.493, 0.8687, 0.5179], ["O", 0.5854, 0.9227, 0.6711], ["O", 0.1752, 0.6576, 0.5431], ["Si", 0.216, 0.9975, 0.5392], ["O", 0.2055, 0.2134, 0.465], ["O", 0.8005, 0.96, 0.8704], ["O", 0.2834, 0.9806, 0.9458], ["Si", 0.9492, 0.7747, 0.9126], ["O", 0.6214, 0.1349, 0.9851], ["Si", 0.6791, 0.6649, 0.4758], ["Si", 0.425, 0.9459, 0.4889], ["Si", 0.1049, 0.6008, 0.9344], ["Si", 0.0132, 0.0224, 0.7612], ["O", 0.6685, 0.0413, 0.5185], ["Si", 0.4957, 0.247, 0.6437], ["O", 0.5557, 0.1777, 0.7568], ["O", 0.2324, 0.2843, 0.69], ["O", 0.7323, 0.3109, 0.8522], ["O", 0.1638, 0.0275, 0.7611], ["O", 0.2777, 0.1408, 0.8924], ["O", 0.9929, 0.6436, 0.9121], ["O", 0.4023, 0.5382, 0.5258], ["O", 0.5416, 0.7363, 0.6417], ["Zr", 0.6126, 0.0094, 0.8555], ["O", 0.3053, 0.7038, 0.6722], ["O", 0.9016, 0.1664, 0.854], ["Zr", 0.8988, 0.3043, 0.7379], ["O", 0.0016, 0.4239, 0.5905], ["O", 0.122, 0.4907, 0.7003], ["O", 0.37, 0.7698, 0.9725], ["O", 0.6964, 0.3332, 0.9238], ["O", 0.4571, 0.3635, 0.727], ["Zr", 0.1807, 0.2092, 0.7836], ["Si", 0.1437, 0.7546, 0.5126], ["O", 0.406, 0.7658, 0.8435], ["Si", 0.6893, 0.1407, 0.7618], ["O", 0.4597, 0.9824, 0.8354], ["O", 0.3849, 0.8911, 0.4464], ["O", 0.0115, 0.2962, 0.6955], ["O", 0.8155, 0.8197, 0.7675], ["O", 0.8848, 0.8584, 0.4531], ["Si", 0.2776, 0.9725, 0.6281], ["Si", 0.8842, 0.7759, 0.4936], ["O", 0.6566, 0.8027, 0.4739], ["O", 0.3669, 0.2619, 0.6293], ["O", 0.9908, 0.2274, 0.4817], ["O", 0.4367, 0.5452, 0.8421], ["Si", 0.9173, 0.3455, 0.5632], ["O", 0.6668, 0.2182, 0.4664], ["O", 0.0758, 0.0287, 0.4607], ["Si", 0.821, 0.5248, 0.6748], ["Si", 0.9515, 0.3592, 0.4802], ["Si", 0.5251, 0.4423, 0.8338], ["O", 0.3272, 0.544, 0.9649], ["O", 1.0, 0.824, 0.9528], ["O", 0.7661, 0.2023, 0.7313]]}, "definitions": "The barrier for holes is the channel's valence edge less the insulator's, and that for electrons is the insulator's conduction edge less the channel's. By our own rule, the glass's valence edge passes over one filled level for every 20 anions, which in oxides usually puts it 0.2 to 0.7 eV under the highest, and with nitrogen can put it further. Its conduction edge passes over up to as many empty levels that are spread over fewer than ten atoms.", "run_times": ["r²SCAN and HSE06 on the channel's crystal in our DFT code (8 atoms): 91 s on 16 vCPUs (AMD EPYC).", "melt, quench and vibrations of the glass with PET-MAD, 6 runs (105 atoms): 2,096 to 2,919 s each on 4 vCPUs (AMD EPYC).", "r²SCAN relaxation of the glass in our DFT code, 6 runs (105 atoms): 147 to 298 s each on 16 vCPUs (AMD EPYC, Intel Xeon).", "levels of the glass in our DFT code, once with HSE06 and twice with dielectric-dependent PBE0, 6 runs (105 atoms): 172 to 448 s each on 16 vCPUs (AMD EPYC, Intel Xeon).", "melt and quench of the insulator on the channel with PET-MAD, 10 runs (250 atoms): 968 to 1,474 s each on 16 vCPUs (AMD EPYC).", "r²SCAN relaxation of the stack in our DFT code, 10 runs (250 atoms): 238 to 659 s each on 16 vCPUs (AMD EPYC, Intel Xeon)."]}